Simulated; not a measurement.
{"formula": "C7H4Cl2N4", "space_group": "P2_1/c", "property": "Bader charges", "method": {"name": "r²SCAN+rVV10, with Bader's analysis of the density", "program": "our DFT code", "known_error": "In our tests on over 100 crystals, our DFT code's and VASP's mean charges of an element differed by 0.01 e in the median, and by about 0.3 e at most, in perchlorates, where our DFT code's match a calculation with all the electrons."}, "notes": ["Sites are numbered by element in the order of the structure's list, and are given only where an element's atoms differ by 0.05 e or more.", "A Bader charge is not an oxidation state: in a salt it's usually smaller, and in an alloy it also counts how the atoms share the space.", "Our own script averages the atoms' charges, and gives any maximum of the density on a bond between two like atoms of a non-metal or metalloid to those atoms.", "The remaining notes are on the crystal's structure and ground state.", "In a crystal of molecules, the gap in r²SCAN+rVV10 was typically 35 to 45% narrower than by G₀W₀ in our tests."], "structure": {"cell": {"a": 3.661, "b": 8.917, "c": 24.761, "beta": 91.26}, "sites": [["C", "4e", 0.0073, 0.1618, 0.4177], ["C", "4e", 0.0796, 0.0405, 0.8856], ["C", "4e", 0.0735, 0.643, 0.6505], ["C", "4e", 0.1058, 0.7093, 0.1335], ["C", "4e", 0.1515, 0.2307, 0.9527], ["C", "4e", 0.1885, 0.0814, 0.9376], ["C", "4e", 0.2947, 0.609, 0.2245], ["H", "4e", -0.0147, 0.0457, 0.4297], ["H", "4e", 0.1739, 0.6059, 0.6897], ["H", "4e", 0.2048, 0.6995, 0.2498], ["H", "4e", 0.3041, -0.0014, 0.9649], ["N", "4e", 0.2582, 0.6032, 0.1702], ["N", "4e", 0.4043, 0.0274, 0.6532], ["N", "4e", 0.4583, 0.0144, 0.7411], ["N", "4e", 0.5226, 0.0955, 0.696], ["Cl", "4e", 0.1442, 0.641, 0.3644], ["Cl", "4e", 0.2994, 0.2163, 0.5167]], "relaxed_in": "r²SCAN+rVV10", "starting_structure": "a measured one from the Crystallography Open Database"}, "values": {"mean_charges_e": {"C": 0.24, "H": 0.14, "N": -0.46, "Cl": -0.2}, "charges_of_unlike_sites_e": {"C1": 0.06, "C2": 0.08, "C3": 0.04, "C4": 0.32, "C5": 0.06, "C6": 0.05, "C7": 1.05, "H1": 0.13, "H2": 0.15, "H3": 0.2, "H4": 0.09, "N1": -0.93, "N2": -0.07, "N3": -0.74, "N4": -0.09}, "mean_basin_volumes_Å3": {"C": 9.6, "H": 5.7, "N": 13.2, "Cl": 29.5}}, "ground_state": {"method": "r²SCAN+rVV10", "program": "our DFT code", "energy_above_hull_meV_per_atom": 359, "magnetic_order": "none"}, "notes_on_the_results": {"notes": ["The remaining notes are on the crystal's structure and ground state.", "Its volume ends 6% smaller than in the measured structure from which it began. The calculation leaves out thermal and zero-point expansion."]}, "run_times": {"this_property": ["Our DFT code, r²SCAN+rVV10 single point with Bader charges (68 atoms, 48 k-points): 70 s on 16 vCPUs (Intel Xeon)."]}}